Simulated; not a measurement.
{"material": "amorphous Ti₁O₁.₄₅N₀.₃₆ on monolayer MoSe₂", "family": "amorphous insulators on monolayer channels", "design": {"channel": "MoSe2", "host": "Ti", "guest": null, "share": 0.3, "nitrogen": 0.2}, "what": "one periodic stack of amorphous Ti₁O₁.₄₅N₀.₃₆ and monolayer MoSe₂, with two interfaces", "formula": "Mo12Ti45H8N18O67Se24", "method": "A stack is periodic, with one perfect trigonal prismatic sheet of 12 formula units between the two faces of a film of the insulator. The film was melted and quenched alone by the learned potential PET-MAD, with every mass set to 25 u, and four hydrogens on each face, which extra anions balance (two H₂O in an oxide). Restraints kept it within 21 Å, the anions apart, and each hydrogen on an anion near its face. That potential, with D3's dispersion, laid the sheet on the film and set the stack's height. Then r²SCAN+rVV10 relaxed its atoms for up to about eight steps at Γ, and r²SCAN at one other k-point lined up the sheet and the film's middle by the potentials at their atoms. The insulator's edges are medians over 6 cells of the glass alone, which PET-MAD quenched and r²SCAN relaxed. They are from PBE0 with 1/ε∞ of exact exchange, in one snapshot of PET-MAD's zero-point and 300 K vibrations. The sheet is cut from the 2H crystal, as r²SCAN+rVV10 relaxes that. Its edges are the free sheet's in HSE06, each moved as spin–orbit coupling moves r²SCAN's. The code is our DFT code, but for the crystal, the spin–orbit shifts and the glass's ε∞, which are VASP's.", "check_against_measurements": {"summary": "This method failed its check, against 20 barriers for holes by photoemission on MoS₂ and WS₂ of one or more layers. A change of insulator was 1.31 eV off (root mean square), where 0.5 was allowed and predicting no change gives 1.28. The values were 1.0 eV off, and the worst, one each of TiO₂ and ZnO, 2.5 eV. Three changes of channel on silica were 0.95 eV off, against 0.57. Six conduction edges by internal photoemission were from 0.4 eV too low to 1.4 eV too high. These figures are from before hydrogen was tethered to the anions in the melt. The channel's gap, which the barrier for electrons subtracts, is unchecked, as are the density, the permittivity and the bonds.", "properties": {}}, "caveats": ["The barriers rest on the dipoles of the film's faces, which the potential and the assumed amount of hydrogen set, and the standard errors leave that out. The potential feels no long-range field, and nothing keeps a film unpolarised. So a stack's barriers are for the film's middle, between faces whose own can differ by 2 eV. An insulator that is grown on a sheet may meet it quite differently, and its screening of the sheet's gap isn't included.", "A stack has a gap if r²SCAN gives it over 0.3 eV at its one k-point. The others are averaged in, and the mean is unsound if they are the majority.", "By our own rule, a cell is partly crystallised if its cations' strongest Bragg peak is over half a perfect crystal's. Glassy ones have 0.15 to 0.4 of it, and some lie between.", "The hybrid's gaps of these glasses can miss those of real films by about 2 eV either way. Silica's is 9.9 eV against a measured 8.9 (Afanas'ev and Stesmans, 2000).", "The quick quench leaves defects in some films, such as molecules of water, or silicon with under four anions."], "this_stack": {"electron_barrier_ev": 0.191, "hole_barrier_ev": 1.446, "r2scan_gap_at_one_k_point_ev": 1.464}, "mean_of_all_stacks": {"electron_barrier_ev": -0.059, "hole_barrier_ev": 1.697, "percent_with_a_gap": 100.0}, "partly_crystallised": false, "strongest_bragg_peak_of_the_cations": 0.284, "closest_pair_across_without_hydrogen": {"atoms": "Se–O", "angstrom": 3.15}, "hydrogens_on_no_anion": 0, "oxygens_with_two_or_more_hydrogens": 1, "quench_ps": 14.7, "structure_from_learned_potential": {"lattice_angstrom": [[11.46, 0.0, 0.0], [-5.73, 9.924, 0.0], [0.0, 0.0, 23.469]], "sites_fractional": [["Mo", 0.1584, 0.6471, 0.0622], ["Se", 0.8258, 0.314, 0.9917], ["Se", 0.8249, 0.3118, 0.1328], ["Mo", 0.325, 0.9796, 0.0613], ["Se", 0.9909, 0.6456, 0.9923], ["Se", 0.9917, 0.6478, 0.1328], ["Mo", 0.1584, 0.1458, 0.0608], ["Se", 0.8238, 0.8118, 0.9904], ["Se", 0.8248, 0.8136, 0.1319], ["Mo", 0.3265, 0.4796, 0.0621], ["Se", 0.9918, 0.1468, 0.9903], ["Se", 0.9902, 0.1431, 0.1309], ["Mo", 0.4915, 0.8129, 0.0619], ["Se", 0.1592, 0.4792, 0.9927], ["Se", 0.1589, 0.48, 0.132], ["Mo", 0.4916, 0.3124, 0.0619], ["Se", 0.1581, 0.979, 0.9903], ["Se", 0.157, 0.9785, 0.1307], ["Mo", 0.658, 0.6462, 0.062], ["Se", 0.3262, 0.3137, 0.9908], ["Se", 0.3247, 0.3119, 0.1319], ["Mo", 0.8241, 0.9788, 0.0607], ["Se", 0.4918, 0.6466, 0.9914], ["Se", 0.4922, 0.6467, 0.1327], ["Mo", 0.6578, 0.1462, 0.0618], ["Se", 0.3245, 0.812, 0.9912], ["Se", 0.3253, 0.814, 0.1324], ["Mo", 0.8253, 0.4795, 0.0629], ["Se", 0.4917, 0.1465, 0.991], ["Se", 0.4912, 0.1461, 0.1323], ["Mo", 0.9908, 0.8127, 0.0612], ["Se", 0.6598, 0.4793, 0.9924], ["Se", 0.6575, 0.4794, 0.1329], ["Mo", 0.9913, 0.3118, 0.0619], ["Se", 0.6569, 0.9795, 0.9909], ["Se", 0.6589, 0.9798, 0.1319], ["N", 0.2151, 0.4267, 0.6461], ["O", 0.13, 0.4893, 0.7863], ["Ti", 0.3133, 0.8634, 0.7287], ["O", 0.4834, 0.9425, 0.4274], ["Ti", 0.2747, 0.0769, 0.6569], ["N", 0.5584, 0.2299, 0.4841], ["N", 0.361, 0.2881, 0.6872], ["N", 0.4481, 0.5867, 0.7361], ["N", 0.6732, 0.9205, 0.6011], ["O", 0.9541, 0.1527, 0.3444], ["O", 0.1161, 0.4699, 0.3412], ["O", 0.4422, 0.301, 0.3127], ["O", 0.6, 0.5081, 0.5027], ["Ti", 0.237, 0.85, 0.563], ["Ti", 0.316, 0.3341, 0.6178], ["Ti", 0.7941, 0.0011, 0.7493], ["O", 0.9405, 0.7416, 0.4788], ["O", 0.6835, 0.5955, 0.7778], ["O", 0.4725, 0.5241, 0.6246], ["O", 0.1322, 0.6185, 0.8873], ["N", 0.7138, 0.404, 0.5955], ["O", 0.67, 0.3017, 0.7189], ["O", 0.2982, 0.4844, 0.5311], ["O", 0.5553, 0.5259, 0.8719], ["O", 0.2348, 0.8755, 0.4502], ["N", 0.9544, 0.064, 0.8022], ["O", 0.3119, 0.4545, 0.318], ["O", 0.1324, 0.9185, 0.5384], ["Ti", 0.0277, 0.3372, 0.6503], ["N", 0.2262, 0.8811, 0.6459], ["Ti", 0.5587, 0.6068, 0.4451], ["Ti", 0.5086, 0.4544, 0.7189], ["O", 0.8749, 0.8768, 0.3219], ["Ti", 0.7824, 0.1073, 0.5698], ["Ti", 0.5105, 0.9195, 0.6081], ["N", 0.4565, 0.3179, 0.5677], ["O", 0.2199, 0.6954, 0.5307], ["Ti", 0.7779, 0.1358, 0.3471], ["O", 0.8427, 0.4839, 0.497], ["Ti", 0.6995, 0.7492, 0.3457], ["O", 0.9836, 0.8618, 0.6338], ["O", 0.7151, 0.9232, 0.3792], ["Ti", 0.2997, 0.2045, 0.7708], ["N", 0.9858, 0.6415, 0.3874], ["O", 0.7276, 0.1489, 0.4191], ["O", 0.3413, 0.7995, 0.7951], ["O", 0.4023, 0.0563, 0.7387], ["Ti", 0.9372, 0.7878, 0.5566], ["Ti", 0.8627, 0.6595, 0.7841], ["Ti", 0.1208, 0.401, 0.4902], ["O", 0.2583, 0.5673, 0.4414], ["O", 0.2974, 0.1409, 0.4797], ["Ti", 0.5736, 0.1164, 0.7035], ["Ti", 0.0495, 0.2707, 0.7931], ["N", 0.5528, 0.7527, 0.4911], ["Ti", 0.7157, 0.8445, 0.543], ["O", 0.6496, 0.123, 0.6206], ["O", 0.038, 0.4208, 0.5515], ["O", 0.4703, 0.3489, 0.7851], ["O", 0.6222, 0.5986, 0.2978], ["O", 0.8505, 0.3083, 0.3243], ["Ti", 0.5703, 0.6673, 0.8015], ["O", 0.4516, 0.4171, 0.4178], ["Ti", 0.0357, 0.7701, 0.6833], ["Ti", 0.1221, 0.3099, 0.3186], ["O", 0.9663, 0.3093, 0.8533], ["O", 0.2139, 0.0647, 0.8226], ["Ti", 0.9887, 0.0271, 0.6248], ["Ti", 0.774, 0.4411, 0.6762], ["O", 0.2386, 0.1086, 0.2438], ["Ti", 0.0783, 0.8263, 0.4174], ["Ti", 0.6361, 0.9305, 0.4441], ["O", 0.9859, 0.2585, 0.721], ["O", 0.9528, 0.7995, 0.8366], ["O", 0.9756, 0.381, 0.4383], ["Ti", 0.304, 0.1245, 0.3172], ["O", 0.4229, 0.6439, 0.8398], ["O", 0.0992, 0.2874, 0.2436], ["Ti", 0.9083, 0.4764, 0.5671], ["O", 0.695, 0.0857, 0.7424], ["N", 0.7251, 0.6681, 0.4092], ["Ti", 0.8312, 0.5864, 0.4326], ["Ti", 0.0098, 0.016, 0.3615], ["O", 0.4592, 0.1446, 0.6386], ["O", 0.2168, 0.2978, 0.794], ["Ti", 0.9576, 0.4567, 0.3728], ["Ti", 0.0537, 0.9436, 0.7892], ["O", 0.6104, 0.0343, 0.313], ["Ti", 0.4443, 0.9566, 0.3443], ["N", 0.9316, 0.9584, 0.5491], ["O", 0.3444, 0.7689, 0.3398], ["Ti", 0.1138, 0.0784, 0.5094], ["O", 0.9276, 0.8123, 0.7334], ["O", 0.7482, 0.6978, 0.5685], ["Ti", 0.31, 0.6297, 0.7817], ["N", 0.1243, 0.9337, 0.3455], ["O", 0.8651, 0.9871, 0.6852], ["O", 0.9184, 0.4128, 0.6456], ["Ti", 0.5714, 0.2193, 0.5738], ["O", 0.6616, 0.5179, 0.6713], ["O", 0.282, 0.6749, 0.703], ["Ti", 0.4564, 0.3178, 0.4859], ["Ti", 0.363, 0.5963, 0.6606], ["O", 0.8845, 0.5255, 0.8221], ["O", 0.4813, 0.9188, 0.6836], ["N", 0.7623, 0.012, 0.5016], ["Ti", 0.3977, 0.0345, 0.4633], ["O", 0.1807, 0.1869, 0.3429], ["O", 0.3623, 0.9996, 0.2816], ["O", 0.1395, 0.8216, 0.7514], ["O", 0.772, 0.2508, 0.5356], ["O", 0.6784, 0.8423, 0.786], ["O", 0.763, 0.4096, 0.3998], ["O", 0.915, 0.5951, 0.7126], ["N", 0.4998, 0.6534, 0.3758], ["O", 0.0343, 0.9821, 0.4364], ["O", 0.4088, 0.725, 0.5984], ["O", 0.4025, 0.0811, 0.3801], ["O", 0.1083, 0.2354, 0.4922], ["O", 0.1588, 0.0578, 0.7178], ["Ti", 0.356, 0.6587, 0.5192], ["N", 0.18, 0.1382, 0.6015], ["N", 0.4226, 0.9781, 0.5446], ["Ti", 0.4754, 0.4655, 0.3365], ["O", 0.9491, 0.1794, 0.6072], ["Ti", 0.6102, 0.4996, 0.5856], ["O", 0.9817, 0.6547, 0.5926], ["Ti", 0.0108, 0.485, 0.8413], ["Ti", 0.7445, 0.2965, 0.4611], ["Ti", 0.3171, 0.6076, 0.3662], ["H", 0.1333, 0.3614, 0.2166], ["H", 0.0931, 0.8733, 0.3104], ["H", 0.3467, 0.9757, 0.242], ["H", 0.1952, 0.1602, 0.2352], ["H", 0.9202, 0.0409, 0.8433], ["H", 0.1524, 0.7097, 0.8803], ["H", 0.5194, 0.4461, 0.8463], ["H", 0.6396, 0.5359, 0.8853]]}, "structure_after_r2scan": {"lattice_angstrom": [[11.46, 0.0, 0.0], [-5.73, 9.924, 0.0], [0.0, 0.0, 23.469]], "sites_fractional": [["Mo", 0.1392, 0.6199, 0.0583], ["Se", 0.805, 0.2846, 0.9875], ["Se", 0.8062, 0.2849, 0.1296], ["Mo", 0.3051, 0.9525, 0.0589], ["Se", 0.9721, 0.6175, 0.9871], ["Se", 0.9724, 0.6197, 0.129], ["Mo", 0.1388, 0.1184, 0.0577], ["Se", 0.8043, 0.7843, 0.9867], ["Se", 0.8059, 0.7853, 0.1288], ["Mo", 0.3068, 0.4526, 0.0579], ["Se", 0.972, 0.1183, 0.9866], ["Se", 0.9715, 0.117, 0.1285], ["Mo", 0.4724, 0.7853, 0.0591], ["Se", 0.1387, 0.4523, 0.9876], ["Se", 0.1391, 0.4523, 0.1278], ["Mo", 0.472, 0.2848, 0.0587], ["Se", 0.1393, 0.9519, 0.9868], ["Se", 0.1367, 0.951, 0.1287], ["Mo", 0.6387, 0.6187, 0.0585], ["Se", 0.3066, 0.2856, 0.9871], ["Se", 0.3055, 0.2857, 0.1285], ["Mo", 0.8055, 0.9514, 0.0577], ["Se", 0.4726, 0.6201, 0.9877], ["Se", 0.4723, 0.6181, 0.1296], ["Mo", 0.6389, 0.1187, 0.0588], ["Se", 0.307, 0.7871, 0.9885], ["Se", 0.3055, 0.7859, 0.1298], ["Mo", 0.8064, 0.4515, 0.0587], ["Se", 0.472, 0.1183, 0.9878], ["Se", 0.4722, 0.1187, 0.1298], ["Mo", 0.9717, 0.7849, 0.0575], ["Se", 0.6396, 0.4511, 0.9884], ["Se", 0.6393, 0.452, 0.1294], ["Mo", 0.9713, 0.2839, 0.058], ["Se", 0.638, 0.9517, 0.9876], ["Se", 0.6401, 0.9521, 0.1294], ["N", 0.2237, 0.4361, 0.6512], ["O", 0.1316, 0.4946, 0.7871], ["Ti", 0.3178, 0.8734, 0.7292], ["O", 0.4904, 0.9493, 0.4274], ["Ti", 0.2815, 0.0813, 0.6584], ["N", 0.5647, 0.235, 0.4849], ["N", 0.3701, 0.2934, 0.6874], ["N", 0.4668, 0.572, 0.7353], ["N", 0.6799, 0.9296, 0.6044], ["O", 0.9595, 0.1592, 0.3453], ["O", 0.1192, 0.4734, 0.3422], ["O", 0.4465, 0.3055, 0.3161], ["O", 0.6151, 0.514, 0.5006], ["Ti", 0.2401, 0.8519, 0.5635], ["Ti", 0.325, 0.3442, 0.6192], ["Ti", 0.7898, 0.0114, 0.7472], ["O", 0.945, 0.7479, 0.4802], ["O", 0.6968, 0.5993, 0.7828], ["O", 0.4758, 0.5365, 0.6199], ["O", 0.1848, 0.6507, 0.8702], ["N", 0.7209, 0.4146, 0.5947], ["O", 0.6545, 0.3156, 0.7183], ["O", 0.3007, 0.4881, 0.5334], ["O", 0.5385, 0.5246, 0.8698], ["O", 0.2397, 0.8789, 0.4515], ["N", 0.9433, 0.0735, 0.803], ["O", 0.3174, 0.4606, 0.3218], ["O", 0.1391, 0.9253, 0.5395], ["Ti", 0.035, 0.3476, 0.6489], ["N", 0.2312, 0.8857, 0.6454], ["Ti", 0.5648, 0.6131, 0.4471], ["Ti", 0.5237, 0.4416, 0.724], ["O", 0.8797, 0.8828, 0.323], ["Ti", 0.7876, 0.1151, 0.5722], ["Ti", 0.5129, 0.9243, 0.6092], ["N", 0.4644, 0.3301, 0.5672], ["O", 0.2203, 0.693, 0.5325], ["Ti", 0.7822, 0.1406, 0.3479], ["O", 0.8534, 0.4902, 0.4978], ["Ti", 0.7035, 0.7556, 0.3462], ["O", 0.9898, 0.8698, 0.6352], ["O", 0.7235, 0.9321, 0.3811], ["Ti", 0.2985, 0.1991, 0.7707], ["N", 0.9896, 0.6469, 0.3898], ["O", 0.7341, 0.1553, 0.4203], ["O", 0.3592, 0.8477, 0.8018], ["O", 0.3917, 0.0695, 0.7334], ["Ti", 0.9448, 0.7999, 0.5581], ["Ti", 0.8769, 0.6714, 0.7874], ["Ti", 0.1279, 0.4088, 0.4911], ["O", 0.2627, 0.5697, 0.4429], ["O", 0.3038, 0.1471, 0.4805], ["Ti", 0.5737, 0.1295, 0.7008], ["Ti", 0.056, 0.2871, 0.7904], ["N", 0.5581, 0.7578, 0.4947], ["Ti", 0.7201, 0.8527, 0.5457], ["O", 0.6544, 0.1323, 0.6217], ["O", 0.0426, 0.423, 0.5544], ["O", 0.4692, 0.3363, 0.7901], ["O", 0.6243, 0.6049, 0.2989], ["O", 0.8542, 0.3135, 0.326], ["Ti", 0.5745, 0.6686, 0.7966], ["O", 0.4535, 0.4248, 0.42], ["Ti", 0.0396, 0.7685, 0.6813], ["Ti", 0.1261, 0.3155, 0.3193], ["O", 0.9715, 0.3164, 0.854], ["O", 0.2023, 0.0621, 0.8217], ["Ti", 0.0005, 0.0379, 0.6272], ["Ti", 0.776, 0.4499, 0.6758], ["O", 0.245, 0.1149, 0.2437], ["Ti", 0.0815, 0.8303, 0.4191], ["Ti", 0.639, 0.9327, 0.4454], ["O", 0.986, 0.2685, 0.7192], ["O", 0.95, 0.8161, 0.8377], ["O", 0.9815, 0.389, 0.44], ["Ti", 0.307, 0.1286, 0.3177], ["O", 0.4385, 0.6726, 0.8384], ["O", 0.1087, 0.2894, 0.2442], ["Ti", 0.9179, 0.4853, 0.5683], ["O", 0.696, 0.104, 0.7404], ["N", 0.7314, 0.6769, 0.4103], ["Ti", 0.8327, 0.5912, 0.4357], ["Ti", 0.014, 0.0214, 0.3625], ["O", 0.4618, 0.1505, 0.6345], ["O", 0.215, 0.2963, 0.7904], ["Ti", 0.9618, 0.463, 0.3741], ["Ti", 0.0352, 0.9616, 0.7894], ["O", 0.6144, 0.0391, 0.314], ["Ti", 0.4476, 0.9607, 0.3443], ["N", 0.9396, 0.9672, 0.5514], ["O", 0.3474, 0.7732, 0.3416], ["Ti", 0.1224, 0.0873, 0.5095], ["O", 0.9415, 0.8193, 0.7348], ["O", 0.7543, 0.7061, 0.5687], ["Ti", 0.3046, 0.6702, 0.8003], ["N", 0.1307, 0.9397, 0.3476], ["O", 0.8789, 0.0014, 0.6886], ["O", 0.9191, 0.417, 0.646], ["Ti", 0.5851, 0.2338, 0.5733], ["O", 0.6674, 0.5306, 0.6695], ["O", 0.3111, 0.692, 0.7173], ["Ti", 0.4637, 0.324, 0.4859], ["Ti", 0.3748, 0.6, 0.6691], ["O", 0.9034, 0.5401, 0.8263], ["O", 0.484, 0.9338, 0.6842], ["N", 0.7648, 0.0174, 0.5039], ["Ti", 0.4018, 0.037, 0.4635], ["O", 0.1842, 0.1908, 0.3434], ["O", 0.3649, 0.0028, 0.2818], ["O", 0.1388, 0.7924, 0.748], ["O", 0.7752, 0.2573, 0.5372], ["O", 0.6754, 0.8436, 0.7753], ["O", 0.7687, 0.4166, 0.4014], ["O", 0.9122, 0.5966, 0.7136], ["N", 0.5073, 0.6642, 0.3788], ["O", 0.0391, 0.9892, 0.438], ["O", 0.41, 0.7302, 0.6047], ["O", 0.4044, 0.0831, 0.3809], ["O", 0.1152, 0.243, 0.4918], ["O", 0.1545, 0.0611, 0.7168], ["Ti", 0.3616, 0.6641, 0.5256], ["N", 0.1886, 0.1483, 0.6023], ["N", 0.4264, 0.9742, 0.5443], ["Ti", 0.4805, 0.4707, 0.3383], ["O", 0.9558, 0.186, 0.6078], ["Ti", 0.6165, 0.5129, 0.5859], ["O", 0.9893, 0.6627, 0.5955], ["Ti", 0.0233, 0.4927, 0.8445], ["Ti", 0.751, 0.3017, 0.4618], ["Ti", 0.3228, 0.6129, 0.3683], ["H", 0.1269, 0.3563, 0.2149], ["H", 0.1007, 0.8795, 0.3124], ["H", 0.3685, 0.0004, 0.2408], ["H", 0.2127, 0.1762, 0.2341], ["H", 0.9082, 0.0582, 0.8442], ["H", 0.1926, 0.7362, 0.8798], ["H", 0.4994, 0.4393, 0.8474], ["H", 0.622, 0.5349, 0.8843]]}, "definitions": "The barrier for holes is the channel's valence edge less the insulator's, and that for electrons is the insulator's conduction edge less the channel's. By our own rule, the glass's valence edge passes over one filled level for every 20 anions, which in oxides usually puts it 0.2 to 0.7 eV under the highest, and with nitrogen can put it further. Its conduction edge passes over up to as many empty levels that are spread over fewer than ten atoms.", "run_times": ["r²SCAN and HSE06 on the channel in our DFT code, 2 runs (3 to 12 atoms): 10 to 58 s each on 16 vCPUs (AMD EPYC).", "melt, quench and vibrations of the glass with PET-MAD, 6 runs (107 atoms): 2,569 to 3,257 s each on 4 vCPUs (AMD EPYC).", "r²SCAN relaxation of the glass in our DFT code, 6 runs (107 atoms): 249 to 757 s each on 16 vCPUs (AMD EPYC).", "levels of the glass in our DFT code, once with HSE06 and twice with dielectric-dependent PBE0, 6 runs (107 atoms): 299 to 1,063 s each on 16 vCPUs (AMD EPYC, Intel Xeon).", "melt and quench of the film with PET-MAD, 16 runs (138 atoms): 1,024 to 2,272 s each on 4 vCPUs (AMD EPYC, Intel Xeon).", "relaxation of the sheet on the film with PET-MAD and D3, 16 runs (174 atoms): 271 to 830 s each on 4 vCPUs (AMD EPYC, Intel Xeon).", "r²SCAN+rVV10 relaxation of the stack in our DFT code, 16 runs (174 atoms): 95 to 164 s each on 16 vCPUs (AMD EPYC, Intel Xeon)."]}